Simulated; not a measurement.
{"formula": "PbMoO4", "space_group": "I4_1/a", "property": "formation and cohesive energy", "units": {"formation energy": "eV per atom", "cohesive energy": "eV per atom"}, "notes": ["The measured volume is a single paper's, mostly at room temperature, and other papers' can differ from it by 1 or 2%.", "These energies are for 0 K, without zero-point motion, and without spin–orbit coupling unless their method names it.", "The starting structure is a measured one from the Crystallography Open Database, with 12 atoms in the primitive cell.", "The ground states with a U are in PBE+U (U = 4.38 eV on Mo).", "A method without structure_from relaxed the crystal itself. Its time sums all of its runs on this crystal, with any search of magnetic orders. A method with structure_from starts from that ground state, whose runs its time leaves out, and so does one with relaxed_again_from, which then relaxes the crystal by its own method. Runs on elements and free atoms, which many crystals share, are mostly left out too. Machines differ, so like runs' times can differ severalfold. K-points are counted before symmetry."], "caution": "Some of these results are doubtful; see the notes after them.", "calculated": {"the local density approximation": [{"method": "LDA", "program": "our DFT code", "notes": ["Its PAW files were made for PBE, and in tests two programs' LDA formation energies typically differed by 0.01 eV per atom, and by 0.02 in oxides."], "values": {"formation energy": -2.056}, "vCPU_hours": 0.084, "longest_run": "Our DFT code, LDA relaxation (12 atoms, 75 k-points, 10 steps): 25 s on 4 vCPUs (Intel Xeon)"}], "GGAs": [{"method": "BLYP", "program": "our DFT code", "values": {"formation energy": -1.989}, "vCPU_hours": 0.069, "longest_run": "Our DFT code, BLYP relaxation (12 atoms, 75 k-points, 11 steps): 24 s on 4 vCPUs (Intel Xeon)"}, {"method": "PBE", "program": "VASP 6.6.1", "values": {"formation energy": -1.839}}, {"method": "PBE", "program": "our DFT code", "values": {"formation energy": -1.838}, "vCPU_hours": 0.16, "longest_run": "Our DFT code, PBE relaxation (12 atoms, 75 k-points, 11 steps): 64 s on 4 vCPUs (Intel Xeon)"}, {"method": "PBEsol", "program": "our DFT code", "values": {"formation energy": -1.843}, "vCPU_hours": 0.069, "longest_run": "Our DFT code, PBEsol relaxation (12 atoms, 75 k-points, 7 steps): 17 s on 4 vCPUs (Intel Xeon)"}, {"method": "PBEsol", "program": "VASP 6.6.1", "values": {"formation energy": -1.848}}, {"method": "revPBE", "program": "our DFT code", "values": {"formation energy": -1.73}, "vCPU_hours": 0.15, "longest_run": "Our DFT code, revPBE relaxation (12 atoms, 75 k-points, 12 steps): 45 s on 4 vCPUs (Intel Xeon)"}, {"method": "RPBE", "program": "our DFT code", "values": {"formation energy": -1.74}, "vCPU_hours": 0.16, "longest_run": "Our DFT code, RPBE relaxation (12 atoms, 75 k-points, 13 steps): 70 s on 4 vCPUs (Intel Xeon)"}], "GGAs with dispersion forces": [{"method": "BEEF-vdW", "program": "VASP 6.6.1", "values": {"formation energy": -1.877}}, {"method": "optB86b-vdW", "program": "VASP 6.6.1", "values": {"formation energy": -1.955}}, {"method": "optB88-vdW", "program": "VASP 6.6.1", "values": {"formation energy": -2.045}}, {"method": "PBE+D3", "program": "our DFT code", "caution": "Some of these results are doubtful; see the notes after them.", "values": {"formation energy": -1.863}, "vCPU_hours": 0.15, "longest_run": "Our DFT code, PBE+D3 relaxation (12 atoms, 75 k-points, 7 steps): 24 s on 4 vCPUs (Intel Xeon)"}, {"method": "rev-vdW-DF2", "program": "VASP 6.6.1", "values": {"formation energy": -1.947}}, {"method": "revPBE+D3", "program": "our DFT code", "caution": "Some of these results are doubtful; see the notes after them.", "values": {"formation energy": -1.784}, "vCPU_hours": 0.098, "longest_run": "Our DFT code, revPBE+D3 single point with band energies (12 atoms, 75 k-points, bands at 51 k-points): 17 s on 4 vCPUs (Intel Xeon)"}, {"method": "rVV10", "program": "VASP 6.6.1", "values": {"formation energy": -2.017}}, {"method": "vdW-DF-cx", "program": "VASP 6.6.1", "values": {"formation energy": -1.878}}, {"method": "vdW-DF2", "program": "VASP 6.6.1", "values": {"formation energy": -2.177}}, {"method": "vdW-DF3-opt2", "program": "VASP 6.6.1", "values": {"formation energy": -1.974}}], "meta-GGAs": [{"method": "LAK", "program": "VASP 6.6.1", "values": {"formation energy": -2.112}}, {"method": "MS2", "program": "VASP 6.6.1", "values": {"formation energy": -1.801}}, {"method": "revTPSS", "program": "VASP 6.6.1", "notes": ["In our tests this functional took one or more elements, which it isn't run on, to energies that seem too low by over 0.1 eV per atom. A compound could do the same."], "values": {"formation energy": -1.75}}, {"method": "r²SCAN", "program": "our DFT code", "values": {"formation energy": -1.974, "cohesive energy": 5.28}, "vCPU_hours": 0.077, "H100_GPU_hours": 0.00079, "longest_run": "Our DFT code, r²SCAN relaxation (12 atoms, 75 k-points, 6 steps): 25 s on 4 vCPUs (Intel Xeon)"}, {"method": "r²SCAN", "program": "VASP 6.6.1", "values": {"formation energy": -1.982, "cohesive energy": 5.26}}, {"method": "r²SCAN", "program": "ABINIT 10.8.3", "notes": ["With this program's PAW files, the formation energies of some oxides, nitrides and fluorides lay 0.04 to 0.07 eV per atom from another program's in tests."], "values": {"formation energy": -1.966}}, {"method": "r²SCAN+D3", "program": "our DFT code", "caution": "Some of these results are doubtful; see the notes after them.", "values": {"formation energy": -1.988}, "vCPU_hours": 0.12, "longest_run": "Our DFT code, r²SCAN+D3 relaxation (12 atoms, 75 k-points, 9 steps): 37 s on 4 vCPUs (Intel Xeon)"}, {"method": "r²SCAN+D4", "program": "our DFT code", "values": {"formation energy": -2.015}, "vCPU_hours": 0.16, "longest_run": "Our DFT code, r²SCAN+D4 relaxation (12 atoms, 75 k-points, 10 steps): 42 s on 4 vCPUs (Intel Xeon)"}, {"method": "r²SCAN+rVV10", "program": "our DFT code", "values": {"formation energy": -2.002, "cohesive energy": 5.42}, "vCPU_hours": 0.3, "longest_run": "Our DFT code, r²SCAN+rVV10 relaxation (12 atoms, 75 k-points, 11 steps): 31 s on 16 vCPUs (Intel Xeon)"}, {"method": "SCAN", "program": "VASP 6.6.1", "values": {"formation energy": -1.943}}, {"method": "r²SCAN+rVV10, corrected for spin–orbit coupling", "program": "our DFT code", "structure_from": "r²SCAN+rVV10", "spin_orbit_shift_from": {"formation energy": "r²SCAN+rVV10+SOC in our DFT code"}, "values": {"formation energy": -1.94}, "vCPU_hours": 1.7, "longest_run": "Our DFT code, r²SCAN+rVV10+SOC single point with band energies (12 atoms, 32 k-points, with a search for the band edges over many further k-points): 4.9 min on 16 vCPUs (Intel Xeon)"}, {"method": "r²SCAN, corrected for spin–orbit coupling", "program": "our DFT code", "structure_from": "r²SCAN", "spin_orbit_shift_from": {"formation energy": "r²SCAN+SOC in our DFT code"}, "values": {"formation energy": -1.912}, "vCPU_hours": 1.0, "longest_run": "Our DFT code, r²SCAN+SOC single point with band energies (12 atoms, 32 k-points, with a search for the band edges over many further k-points): 3.6 min on 16 vCPUs (Intel Xeon)"}], "functionals with a Hubbard U": [{"method": "PBE+U", "program": "our DFT code", "is_fitted_to_such_measurements": true, "notes": ["The reference energies of O₂, F₂, Cl₂ and each metal with a U, and most values of U, were fitted to measured formation enthalpies, which may have included this crystal's."], "values": {"formation energy": -1.91}, "vCPU_hours": 0.27, "longest_run": "Our DFT code, PBE+U relaxation (12 atoms, 75 k-points, 10 steps): 70 s on 4 vCPUs (Intel Xeon)"}], "hybrid functionals": [{"method": "B3LYP", "program": "our DFT code", "values": {"formation energy": -1.986}, "vCPU_hours": 0.51, "H100_GPU_hours": 0.00079, "longest_run": "Our DFT code, B3LYP relaxation (12 atoms, 16 k-points, 7 steps): 66 s on 16 vCPUs (Intel Xeon)"}, {"method": "HSE06", "program": "our DFT code", "values": {"formation energy": -1.777}, "vCPU_hours": 0.79, "H100_GPU_hours": 0.00079, "longest_run": "Our DFT code, HSE06 single point with band energies (12 atoms, 32 k-points, bands at 3 k-points): 80 s on 16 vCPUs (Intel Xeon)"}, {"method": "HSE06", "program": "VASP 6.6.1", "values": {"formation energy": -1.79}}, {"method": "HSE06+D3", "program": "our DFT code", "caution": "Some of these results are doubtful; see the notes after them.", "values": {"formation energy": -1.772}, "vCPU_hours": 1.5, "longest_run": "Our DFT code, HSE06+D3 relaxation (12 atoms, 32 k-points, 6 steps): 4.2 min on 16 vCPUs (Intel Xeon)"}, {"method": "HSEsol", "program": "our DFT code", "values": {"formation energy": -1.799}, "vCPU_hours": 0.48, "H100_GPU_hours": 0.00079, "longest_run": "Our DFT code, HSEsol relaxation (12 atoms, 16 k-points, 6 steps): 61 s on 16 vCPUs (Intel Xeon)"}, {"method": "PBE0", "program": "our DFT code", "values": {"formation energy": -1.794}, "vCPU_hours": 0.83, "H100_GPU_hours": 0.00079, "longest_run": "Our DFT code, PBE0 single point with band energies (12 atoms, 32 k-points, bands at 3 k-points): 1.9 min on 16 vCPUs (Intel Xeon)"}, {"method": "r²SCAN0", "program": "our DFT code", "values": {"formation energy": -1.888}, "vCPU_hours": 0.43, "H100_GPU_hours": 0.00079, "longest_run": "Our DFT code, r²SCAN0 relaxation (12 atoms, 16 k-points, 5 steps): 51 s on 16 vCPUs (Intel Xeon)"}, {"method": "r²SCANh", "program": "our DFT code", "values": {"formation energy": -1.939}, "vCPU_hours": 0.75, "H100_GPU_hours": 0.00079, "longest_run": "Our DFT code, r²SCANh relaxation (12 atoms, 16 k-points, 5 steps): 89 s on 16 vCPUs (Intel Xeon)"}, {"method": "HSE06, corrected for spin–orbit coupling", "program": "our DFT code", "structure_from": "HSE06", "spin_orbit_shift_from": {"formation energy": "r²SCAN+SOC in our DFT code"}, "values": {"formation energy": -1.715}, "vCPU_hours": 1.2, "H100_GPU_hours": 0.0033, "longest_run": "Our DFT code, HSE06+SOC single point with band energies (12 atoms, 3×3×3 k-mesh, bands at 3 k-points): 4.5 min on 16 vCPUs (Intel Xeon)"}]}, "without_a_value": [{"methods": ["AM05 in VASP"], "why": "It ran, and gave no value of this that we count. Its report says: Elemental O couldn't be calculated in AM05, so there is no formation energy."}, {"methods": ["r²SCAN-L in VASP"], "why": "Our set-up doesn't run it."}, {"methods": ["OFR2 in VASP"], "why": "Our set-up doesn't run it."}], "notes_on_the_results": {"notes_on_several_methods": [{"methods": ["PBE+D3", "revPBE+D3", "r²SCAN+D3", "HSE06+D3"], "note": "D3's coefficients change steeply with this crystal's size, which may have given it a false cell, energy, modulus or magnetic order."}]}}